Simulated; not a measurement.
{"formula": "TlPm(SeO4)2", "space_group": "C2/m", "property": "effective masses", "method": {"name": "r²SCAN without spin–orbit coupling or phonons, as the bare bands' conductivity masses, averaged over each edge's carriers at 300 K", "program": "Our DFT code and BoltzTraP2 26.3.1", "known_error": "We have no test with 4f electrons in the core, and in our tests against HSE06 with spin–orbit coupling, r²SCAN's mean masses were 8% off for the electrons of 12 semiconductors and 13% off for the holes of nine, which were mostly too light."}, "notes": ["A carrier's mass is the harmonic mean over directions.", "The distance to the next band is the least at one k-point, among the states within 0.1 eV of the edge.", "Spin–orbit coupling on its heavy atoms can change the masses markedly.", "Real 4f levels, which are left out, can lie within the gap, and then take the place of a band edge.", "Coordinates of k are in the reciprocal axes of the conventional cell.", "The remaining notes are on the crystal's structure and ground state.", "Pm is calculated as trivalent, with its 4f electrons held in the core, so their moment and levels are left out. Its PAW file is pslibrary's, regenerated with an added f projector that was set by agreement with VASP.", "The gap in r²SCAN is usually too narrow, but the 4f levels that are left out, above all Pr's and Tb's, can really lie inside a wide gap, and make the real one narrower still.", "The ground state's values with spin–orbit coupling are our DFT code's without it, plus the changes that VASP finds in r²SCAN, since our DFT code can't add it with our PAW files that hold 4f electrons in the core."], "structure": {"cell": {"a": 9.067, "b": 5.844, "c": 8.544, "beta": 92.82}, "sites": [["Tl", "2a", 0, 0, 0], ["Pm", "2c", 0, 0, 0.5], ["Se", "4i", 0.3723, 0, 0.7251], ["O", "4i", 0.247, 0, 0.5785], ["O", "4i", 0.3052, 0, 0.8966], ["O", "8j", 0.0238, 0.2706, 0.299]], "relaxed_in": "r²SCAN", "starting_structure": "a calculated one from the Alexandria database"}, "values": {"electron_mass_mₑ": 0.85, "electron_masses_by_direction_mₑ": {"along b": 0.57, "at 20° from [10−1]": 0.86, "at 22° from the normal to the ab plane": 1.6}, "electron_density_of_states_mass_mₑ": 0.88, "effective_density_of_conduction_states_at_300_K_per_cm3": 2.1e+19, "conduction_bottom_at": "zone-boundary point k = (1, 0, −0.5)", "distance_to_the_next_conduction_band_eV": 0.96, "hole_mass_mₑ": 2.7, "hole_masses_by_direction_mₑ": {"at 19° from [10−1]": 1.6, "along b": 3.2, "at 16° from [101]": 6.0}, "hole_density_of_states_mass_mₑ": 4.0, "effective_density_of_valence_states_at_300_K_per_cm3": 2e+20, "valence_top_at": "zone-boundary point k = (0.5, 0.5, −0.5)", "distance_to_the_next_valence_band_eV": 0.33}, "ground_state": {"method": "r²SCAN", "program": "our DFT code", "energy_above_hull_meV_per_atom": 0, "magnetic_order_without_4f_moments": "none"}, "run_times": {"this_property": ["Our DFT code, r²SCAN single point with band energies, 5 runs (12 atoms, 48 k-points): from 8 s to 27 s (both of those: bands at 320 k-points) on 16 vCPUs, summing to 83 s.", "BoltzTraP2, band interpolation and Boltzmann transport (12 atoms, 5 bands, 599 irreducible k-points): 6 s on 4 vCPUs (Intel Xeon).", "Together these used 23 vCPU-minutes."]}}